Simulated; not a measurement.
{"material": "amorphous SiO₂", "defect": "holes trapped by the film itself, singly and as a closed-shell pair", "method": "These results are calculated by density functional theory, in the hybrid HSE06 unless a key names another functional. The film is modelled by 6 periodic cells, with no surface, which were chosen from 12 for a low energy, a wide gap and few dangling bonds. First the learned potential PET-MAD-S 1.6 quenched them from the melt at about 80 K/ps, with springs to keep hot anions from pairing. r²SCAN then aged each by keeping whichever of over 100 local disturbances lowered it, and r²SCAN+rVV10 relaxed it to zero stress. Plain r²SCAN then relaxed its atoms once more. Each site is one cell, with the deepest trap that was found in it at each charge. A pair can lie elsewhere than a single carrier, or switch several bonds, so U needn't be one trap's. Our plane-wave PAW DFT code relaxed each charge at fixed volume and spin, first in r²SCAN (500 eV) from distorted starts and from the neighbouring charges' structures, and then in HSE06 (450 eV) from the best of those, at the k-point (¼, ¼, ¼), with Γ too for the band edges. Spin–orbit coupling and zero-point motion are left out. Charged cells have Kumagai and Oba's correction, and vertical levels that of Gake et al., both in our own code, with the film's dielectric constants from perturbation theory in r²SCAN, at Γ in one to three of its cells.", "known_error": "In our tests, mostly on vacancies, H and main-group guests in oxides and nitrides, a site's thermodynamic level in HSE06 moved by 0.05 eV in VASP at the same structures (root mean square), by 0.2 in a cell four times as large, and by 0.2 with 60% more starts, which moved a mean of six sites by 0.1. Most hardly moved, and a few by 1 eV or more. Those starts moved HSE06's vertical levels by 0.4 eV, and formation energies in both HSE06 and r²SCAN by 0.2, apart from two sites in Si₃N₄. Where we compared them, HSE06's gaps of such cells lay from about 1.5 eV under measured ones (SiO₂ and AlN) to about 1 over (Nb₂O₅), so whether a level near an edge is in a real film's gap isn't settled.", "check_against_measurements": "In HSE06, eleven vertical levels in amorphous oxides were 0.9 eV from measured absorption, photoemission and detrapping energies (root mean square), which misses our bar of 0.6, though an absorption also has the attraction that these leave out. The error in a change was 1.2 eV, against 2.1 for predicting none. HSE06's thermodynamic levels in two silicate glasses failed against redox potentials in melts: under 80% of pairs were in order, and changes were worse than predicting none. A melt compensates each charge and these cells don't, and the errors follow the defect's charge, by about 1 eV for each unit.", "warnings": ["Some of these results are doubtful; see the notes after them."], "definitions": "A level is the Fermi level at which two relaxed charges are equal in energy, whatever barrier lies between them. A vertical level keeps the atoms of its first charge, and has no attraction between electron and hole. Each method's edges are its own highest filled and lowest empty levels of the same cell with nothing added. They can be tail states, and they and the film's own traps can lie on the miscoordinated atoms that a fast quench leaves. U is the level at which a charge gains an electron less that at which it loses one. A carrier counts as spread if under about half of it lies in a sphere of 15 atoms' volume. So small a cell can't hold a shallow, hydrogen-like state. A state with no unpaired electron is spin-restricted. Each method has its own state of each charge, which is the lowest that it found, except that one with a spread carrier has to be 0.7 eV lower to count. Charges that weren't tried can be lower, as the film itself can trap further carriers. A bond is any contact within 0.45 Å of the covalent radii's sum that no third atom bridges at over 80°. An atom's spin or share is that in its Voronoi cell.", "charges_tried": ["+2", "+1", "0"], "site": "3 of 6", "the_host_cells_atoms_by_number_of_bonds_in_r2scan": {"O": {"2": 72}, "Si": {"4": 36}}, "structure_before_relaxing_made_from_the_r2scan_host": {"lattice_angstrom": [[11.573, 0.278, -0.173], [0.278, 11.647, -0.398], [-0.173, -0.398, 12.012]], "positions_angstrom": {"O1": [11.55, 1.8, 0.83], "O2": [6.22, 11.76, 7.34], "O3": [9.06, 4.94, 7.55], "O4": [9.46, 1.67, 4.5], "O5": [2.82, 9.29, 10.07], "O6": [7.83, 0.16, 9.58], "O7": [5.97, 9.45, 3.18], "O8": [5.04, 8.09, 9.3], "O9": [9.36, 8.62, 0.98], "O10": [10.92, 0.62, 6.37], "O11": [7.13, 5.08, 9.16], "O12": [0.29, 8.32, 0.13], "O13": [6.18, 2.17, 6.28], "O14": [11.46, 4.52, 8.47], "O15": [6.84, 6.25, 6.73], "O16": [9.42, 6.23, 2.07], "O17": [9.95, 2.42, 8.13], "O18": [7.97, 3.73, 5.26], "O19": [4.25, 6.67, 6.3], "O20": [4.4, 7.66, 2.12], "O21": [3.64, 11.32, 11.55], "O22": [7.16, 9.54, 8.37], "O23": [1.06, 10.72, 11.32], "O24": [9.03, 8.34, 3.58], "O25": [0.81, 1.28, 8.5], "O26": [10.84, 4.31, 1.14], "O27": [2.21, 3.88, 9.85], "O28": [11.27, 8.5, 5.04], "O29": [9.69, 3.98, 3.41], "O30": [7.28, 8.12, 10.61], "O31": [9.84, 0.25, 11.17], "O32": [7.1, 7.46, 2.0], "O33": [9.38, 9.54, 9.69], "O34": [6.67, 11.41, 4.75], "O35": [1.03, 6.26, 1.43], "O36": [5.77, 2.05, 1.22], "O37": [2.91, 9.65, 0.79], "O38": [0.55, 5.64, 10.83], "O39": [10.62, 11.47, 8.32], "O40": [3.7, 2.53, 2.79], "O41": [3.81, 9.52, 7.5], "O42": [4.88, 0.26, 3.14], "O43": [10.87, 10.9, 0.81], "O44": [11.3, 9.16, 2.58], "O45": [2.97, 0.24, 9.46], "O46": [2.83, 4.79, 7.46], "O47": [3.2, 2.32, 7.94], "O48": [2.83, 7.27, -0.07], "O49": [8.33, 0.5, 6.56], "O50": [5.54, 6.06, 10.92], "O51": [5.14, 8.74, -0.09], "O52": [2.07, 9.24, 5.57], "O53": [10.55, 3.68, 5.95], "O54": [6.18, 2.53, 3.71], "O55": [4.28, 10.4, 4.9], "O56": [2.76, 7.27, 8.41], "O57": [4.34, 1.89, 10.96], "O58": [8.51, 7.28, 8.47], "O59": [1.81, 7.33, 3.75], "O60": [1.57, 6.69, 6.22], "O61": [5.64, 11.17, 9.85], "O62": [9.91, 10.68, 4.3], "O63": [0.06, 3.0, 11.02], "O64": [4.72, 4.18, 9.17], "O65": [2.75, 4.99, 2.92], "O66": [5.87, 7.0, 4.3], "O67": [11.7, 5.56, 3.37], "O68": [1.82, 3.33, 1.11], "O69": [5.49, 4.56, 5.28], "O70": [2.43, 0.01, 6.89], "O71": [6.23, 3.59, 11.29], "O72": [4.28, 4.17, 0.85], "Si73": [10.28, 3.91, 7.55], "Si74": [9.55, 11.15, 9.48], "Si75": [2.54, 10.13, 11.44], "Si76": [1.23, 6.99, 0.02], "Si77": [10.85, 9.31, 1.02], "Si78": [2.36, 0.97, 8.18], "Si79": [3.82, 8.29, 0.74], "Si80": [5.73, 7.65, 10.69], "Si81": [1.28, 7.89, 5.18], "Si82": [9.57, 0.42, 5.51], "Si83": [10.37, 9.19, 3.91], "Si84": [8.11, 8.6, 9.3], "Si85": [7.85, 5.89, 7.96], "Si86": [3.59, 8.6, 8.82], "Si87": [5.63, 6.13, 5.65], "Si88": [6.75, 11.07, 8.69], "Si89": [8.7, 7.67, 2.13], "Si90": [5.91, 4.7, 10.13], "Si91": [0.65, 4.19, 10.08], "Si92": [2.87, 6.34, 7.09], "Si93": [5.47, 10.8, 3.89], "Si94": [10.89, 1.11, 7.92], "Si95": [5.82, 7.87, 2.92], "Si96": [3.24, 10.19, 6.12], "Si97": [6.72, 0.65, 6.44], "Si98": [4.03, 0.35, 10.66], "Si99": [0.32, 3.05, 0.6], "Si100": [9.45, 3.27, 4.8], "Si101": [10.43, 5.05, 2.49], "Si102": [5.29, 3.13, 0.09], "Si103": [1.47, 5.98, 2.95], "Si104": [3.26, 3.78, 8.63], "Si105": [3.12, 3.77, 1.92], "Si106": [5.14, 1.8, 2.71], "Si107": [6.44, 3.27, 5.12], "Si108": [11.2, 0.36, 0.21]}}, "gap_in_hse06_ev": 7.48, "gap_in_r2scan_ev": 6.37, "levels": [{"charges": "+2/+1", "above_valence_edge_in_hse06_ev": null, "below_conduction_edge_in_hse06_ev": null, "notes_on_hse06": ["Here there is no value, as a carrier is spread over the cell at charge +2."]}, {"charges": "+1/0", "above_valence_edge_in_hse06_ev": -0.17, "below_conduction_edge_in_hse06_ev": 7.65, "notes_on_hse06": ["Here it lies below the valence edge, so charge +1 is at best metastable."]}, {"charges": "+2/0", "above_valence_edge_in_hse06_ev": null, "below_conduction_edge_in_hse06_ev": null, "notes_on_hse06": ["Here there is no value, as a carrier is spread over the cell at charge +2."]}], "vertical_levels": [{"from_charge": "+1", "to_charge": "0", "above_valence_edge_in_hse06_ev": 1.11, "below_conduction_edge_in_hse06_ev": 6.36}], "states_in_hse06": [{"charge": "+2", "unpaired_electrons": 0, "carriers": "some spread over the cell", "unpaired_electrons_tried_in_either_method": [0], "starts": {"HSE06": 7, "r²SCAN": 15}, "largest_force_ev_per_angstrom": 0.021}, {"charge": "+1", "unpaired_electrons": 1, "carriers": "bound", "correction_included_in_hse06_ev": 0.41, "atoms_with_most_spin": [{"atom": "O56", "spin": 0.45, "bonds": "Si at 1.66, Si at 1.68 Å"}, {"atom": "O8", "spin": 0.34, "bonds": "Si at 1.64, Si at 1.68 Å"}, {"atom": "O60", "spin": 0.12, "bonds": "Si at 1.60, Si at 1.63 Å"}], "other_minima": [{"uncorrected_energy_over_this_in_hse06_ev": 0.09, "unpaired_electrons": 1}], "unpaired_electrons_tried_in_either_method": [1], "starts": {"HSE06": 6, "r²SCAN": 7}, "largest_force_ev_per_angstrom": 0.027, "relaxed_positions_of_atoms_that_moved_over_0.15_angstrom": {"O31": [9.75, 0.18, 11.3], "O52": [1.99, 9.34, 5.47], "O56": [2.94, 7.26, 8.5], "O59": [1.83, 7.21, 3.92], "O60": [1.63, 6.92, 6.45], "Si86": [3.57, 8.76, 8.8]}}, {"charge": "0", "unpaired_electrons": 0, "lowest_of_the_charges_tried_at_fermi_levels": "throughout the gap", "unpaired_electrons_tried_in_either_method": [0], "starts": {"HSE06": 2, "r²SCAN": 1}, "largest_force_ev_per_angstrom": 0.018}], "notes_on_the_results": {"warnings": ["HSE06 often shares a hole between two O in silica, as at five of our six sites of Al there, where spin resonance finds it on one."]}}